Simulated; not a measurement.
{"formula": "PbAl2S4", "space_group": "Cccm", "property": "phonon spectrum", "method": {"name": "harmonic phonons by finite displacements in r²SCAN", "program": "The DFT code for the forces and phonopy 4.13 for the interpolation, with our own scripts for the force constants and sums", "known_error": "In our tests of r²SCAN on insulators without moments, the highest optical frequency at Γ, without any longitudinal shift, was typically 1.3% from the measured one (91 crystals) and the entropy at 298 K 1.2% (62), with nine in ten within about 6 and 4%, but one soft polar mode was 30% too low."}, "notes": ["The force constants are from frozen waves at 6 distinct wavevectors, on a superlattice that is at least 11 Å across.", "The LO–TO splitting is from Born charges and ε∞ found by perturbation theory with r²SCAN.", "The sums over the modes are given whether or not the crystal survives to each temperature, and leave out anharmonicity and thermal expansion.", "An instability between the calculated wavevectors could be missed, as could a weak one to a uniform strain.", "The Debye temperature is that of a Debye spectrum with the same mean frequency, and can lie far from the usual one, which rests on the sound waves.", "Wavevectors q are in the reciprocal axes of the conventional cell. After ≡ comes the shortest equivalent one.", "The vibrations are calculated without spin–orbit coupling, which can shift them with such heavy atoms.", "The remaining notes are on the crystal's structure and ground state.", "A real form can lie above another if it is made at high pressure or temperature. DFT can also misrank two forms, as r²SCAN puts rutile above anatase, and hcp Co above bcc.", "The gap in r²SCAN is typically 20 to 30% too narrow, by our tests.", "With spin–orbit coupling a gap in r²SCAN is usually too narrow, so it needn't be nearer the real one than the gap without."], "caution": "Some of these results are doubtful; see the notes after them.", "values": {"has_imaginary_modes": null, "highest_frequency_cm-1": 519, "optical_frequencies_at_gamma_cm-1": [13, 23, 41, 43, 56, 73, 85, 88, 100, 116, 124, 144, 163, 174, 174, 175, 181, 200, 202, 203, 205, 288, 289, 308, 315, 360, 361, 366, 374, 380, 381, 396, 397, 445, 448, 454, 487, 511, 513], "frequencies_at_zone_boundary_cm-1": {"q = (1, 0, 0) ≡ (0, 1, 0)": [15, 36, 42, 43, 45, 72, 80, 81, 103, 107, 115, 116, 118, 123, 151, 152, 154, 169, 176, 199, 199, 203, 203, 209, 288, 288, 316, 330, 361, 362, 366, 370, 371, 377, 408, 411, 442, 475, 476, 491, 509, 514], "q = (0, 0, 1/2)": [16, 16, 24, 24, 46, 46, 60, 60, 71, 71, 113, 113, 113, 113, 159, 159, 170, 170, 178, 178, 202, 202, 213, 213, 289, 289, 311, 311, 360, 360, 370, 370, 380, 380, 397, 397, 451, 451, 485, 485, 511, 511], "q = (1/2, 1/2, 0)": [20, 22, 30, 37, 55, 57, 83, 97, 100, 116, 129, 131, 131, 133, 134, 143, 159, 169, 185, 187, 194, 206, 219, 219, 224, 226, 348, 349, 353, 355, 369, 373, 375, 382, 430, 443, 455, 462, 474, 476, 486, 519], "q = (1/2, 1/2, 1/2)": [24, 29, 41, 41, 46, 48, 82, 101, 107, 113, 129, 132, 132, 132, 140, 154, 156, 158, 188, 188, 192, 205, 219, 219, 224, 227, 348, 350, 351, 353, 369, 374, 376, 381, 430, 443, 454, 458, 474, 485, 491, 505], "q = (1, 0, 1/2) ≡ (0, 1, 1/2)": [34, 34, 41, 41, 60, 60, 90, 90, 98, 98, 107, 107, 123, 123, 153, 153, 167, 167, 186, 186, 201, 201, 205, 205, 288, 288, 323, 323, 362, 362, 370, 370, 372, 372, 410, 410, 459, 459, 482, 482, 513, 513]}, "dispersion_cm-1": {"(ζ, 0, 0)": {"ζ = 0": [0, 0, 0, 13, 23, 41, 56, 65, 75, 85, 88, 100, 116, 124, 144, 163, 174, 174, 175, 181, 202, 202, 203, 205, 288, 289, 308, 315, 360, 361, 366, 374, 380, 381, 397, 419, 445, 454, 487, 511, 513, 513], "ζ = 1/2": [17, 29, 35, 44, 48, 54, 96, 98, 103, 103, 129, 130, 132, 132, 142, 147, 155, 164, 183, 188, 198, 203, 215, 218, 226, 227, 348, 350, 354, 356, 373, 375, 375, 375, 436, 436, 455, 462, 474, 474, 487, 519], "ζ = 1": [15, 36, 42, 43, 45, 72, 80, 81, 103, 107, 115, 116, 118, 123, 151, 152, 154, 169, 176, 199, 199, 203, 203, 209, 288, 288, 316, 330, 361, 362, 366, 370, 371, 377, 408, 411, 442, 475, 476, 491, 509, 514]}, "(0, ζ, 0)": {"ζ = 0": [0, 0, 0, 13, 23, 43, 56, 73, 85, 85, 100, 107, 116, 124, 144, 163, 174, 174, 175, 181, 200, 203, 205, 216, 288, 289, 308, 316, 360, 361, 366, 374, 380, 381, 396, 408, 445, 448, 485, 487, 511, 513], "ζ = 1/2*": [18, 31, 32, 36, 59, 62, 62, 65, 95, 96, 110, 111, 112, 119, 148, 162, 168, 170, 174, 184, 203, 204, 208, 209, 287, 288, 312, 323, 361, 362, 366, 375, 375, 375, 402, 410, 444, 463, 481, 488, 511, 512], "ζ = 1": [15, 36, 42, 43, 45, 72, 80, 81, 103, 107, 115, 116, 118, 123, 151, 152, 154, 169, 176, 199, 199, 203, 203, 209, 288, 288, 316, 330, 361, 362, 366, 370, 371, 377, 408, 411, 442, 475, 476, 491, 509, 514]}, "(0, 0, ζ)": {"ζ = 0": [0, 0, 0, 13, 23, 41, 43, 73, 85, 88, 100, 109, 116, 124, 144, 163, 174, 174, 175, 181, 200, 202, 205, 220, 288, 289, 308, 315, 360, 361, 366, 374, 380, 381, 396, 397, 448, 454, 483, 487, 511, 513], "ζ = 1/4*": [13, 13, 17, 23, 32, 42, 44, 71, 78, 81, 104, 110, 115, 121, 150, 163, 172, 173, 176, 180, 201, 202, 207, 218, 289, 289, 309, 314, 360, 361, 367, 373, 380, 381, 396, 397, 449, 453, 483, 486, 511, 512], "ζ = 1/2": [16, 16, 24, 24, 46, 46, 60, 60, 71, 71, 113, 113, 113, 113, 159, 159, 170, 170, 178, 178, 202, 202, 213, 213, 289, 289, 311, 311, 360, 360, 370, 370, 380, 380, 397, 397, 451, 451, 485, 485, 511, 511]}}, "density_of_states": {"bin_width_cm-1": 40, "percent_of_modes": [8, 8, 11, 13, 8, 11, 2, 2, 7, 12, 4, 8, 7]}, "mean_frequency_cm-1": 239, "mean_frequency_by_element_cm-1": {"Pb": 44, "Al": 329, "S": 242}, "debye_temperature_of_the_mean_frequency_K": 458, "widest_gap_cm-1": 19, "branch_groups": [{"branches": 26, "range_cm-1": [0, 289], "kinetic_energy_percent": {"S": 60, "Pb": 23, "Al": 17}}, {"branches": 8, "range_cm-1": [308, 382], "kinetic_energy_percent": {"S": 71, "Al": 29}}, {"branches": 8, "range_cm-1": [396, 519], "kinetic_energy_percent": {"Al": 64, "S": 36}}], "zero_point_energy_meV_per_atom": 44.4, "vibrational_free_energy_meV_per_atom": {"50 K": 43, "100 K": 39, "200 K": 21, "298 K": -6, "600 K": -128, "1000 K": -349}, "vibrational_entropy_J_per_K_mol_atoms": {"50 K": 5.0, "100 K": 11.4, "200 K": 22.3, "298 K": 30.4, "600 K": 46.5, "1000 K": 59.0}, "isochoric_heat_capacity_J_per_K_mol_atoms": {"50 K": 6.5, "100 K": 12.3, "200 K": 18.9, "298 K": 21.7, "600 K": 24.0, "1000 K": 24.6}, "isochoric_specific_heat_at_298_K_J_per_g_K": 0.39, "mean_on_site_force_constant_N_per_m": {"Pb": 35, "Al": 207, "S": 140}, "rms_displacement_along_one_axis_at_298_K_Å": null, "rms_displacement_along_one_axis_at_0_K_Å": null, "rms_displacement_by_axis_at_298_K_Å": null}, "structure": {"cell": {"a": 5.94, "b": 10.487, "c": 10.517}, "sites": [["Pb", "4a", 0, 0, 0.25], ["Al", "8l", 0.0011, 0.2611, 0], ["S", "8k", 0.25, 0.25, 0.1626], ["S", "8l", 0.2329, 0.912, 0]], "relaxed_in": "r²SCAN", "starting_structure": "a calculated one from the Materials Project"}, "ground_state": {"method": "r²SCAN", "program": "dft", "energy_above_hull_meV_per_atom": 12, "magnetic_order": "none"}, "notes_on_the_results": {"notes": ["No mode is imaginary at the wavevectors that were calculated. Between them the interpolation dips to 8i cm⁻¹ in a few modes, which is probably its own error. Calculated directly at q = (1/2, 0, 0), where it gave 8i, the lowest mode is 17 cm⁻¹.", "The optical frequencies at Γ are without the shift of the longitudinal modes, which takes none above the highest.", "The zone's boundary is listed only where a wave doubles the cell. The softest mode there has 98% of its kinetic energy on Pb, and moves the atoms mostly along c. Pb moves furthest.", "The displacements are unsettled and may be far off, and the sums at 50 to 200 K are less sure than the rest, since they rest on the longest waves, which the interpolation makes too soft.", "A mode at Γ or on the zone's boundary is too soft, beside the calculation's noise, to be sure of its frequency or that it's real.", "The dispersion's lines are in the reciprocal axes of the conventional cell, and run from Γ up to the wave that doubles the primitive cell. A point with * is interpolated, which is least sure for the lowest branches, and can make a real mode imaginary. At ζ = 0 the longitudinal modes have their shift for that direction. Here the interpolation may well make the lowest modes too soft.", "The remaining notes are on the crystal's structure and ground state.", "The crystal lies 12 meV per atom above another structure of this formula, one built by analogy with a form of SrAl₂S₄, in space group Fddd."]}, "run_times": {"this_property": ["r²SCAN single point, 16 runs (14 atoms): from 12 s to 27 s (both of those: 64 k-points) on 4 vCPUs (AMD EPYC), summing to 5.3 min.", "r²SCAN single point, 50 runs: from 9 s (28 atoms, 32 k-points) to 42 s (56 atoms, 3×3×3 k-mesh) on 16 vCPUs (AMD EPYC), summing to 14 min.", "r²SCAN DFPT permittivity and Born charges with their ground state (14 atoms, 32 k-points, further k-points of its own for the field's response): 19 s on 16 vCPUs (AMD EPYC).", "phonopy, phonon spectrum and thermal properties from given force constants (14 atoms): 4 s on 4 vCPUs (AMD EPYC).", "phonopy, phonon density of states from given force constants (14 atoms): 2 s on 4 vCPUs (AMD EPYC).", "phonopy, phonon dispersion from given force constants (14 atoms): 1 s on 4 vCPUs (AMD EPYC).", "Together these used 4.2 vCPU-hours."]}}